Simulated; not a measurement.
{"series": "on α-cristobalite SiO₂(101) with 4.9 single silanols per nm²: H₂O replaces one NEtMe of grafted Zr(NEtMe)₄ after another", "what_changes": "the number of ligands already replaced", "about": "These values are gathered from the members' own records, and the series may have further members that aren't given here. A pair of members is compared in the methods that have both. The methods disagree on it if two put it in opposite orders, each by more than any stated margin, and it's otherwise too close to tell if one is within that margin. Signs are counted likewise. A percentage is null where the mean size is within the margin. Agreement between methods doesn't show that they're right.", "quantities": [{"quantity": "the barrier from the lowest earlier minimum on the surface to the saddle, in eV", "methods_and_checks": [{"for": ["1"], "about": "Plane-wave PAW DFT on slabs in VASP 6.6.1, with no zero-point terms. A learned potential proposed the structures, r²SCAN+rVV10 converged them, and any other method is a single point on those. This sort of step missed our check against measurements. Against 4 measured apparent activation energies, of silanes with silica's OH and of water with Al–CH₃, with zero-point terms added, r²SCAN+rVV10 was off by 0.27 eV on average (31% of their mean size), and too low in 2. On the same structures the error was 0.26 eV (30%) in HSE06-D3(BJ), 0.28 eV (33%) in rev-vdW-DF2, 0.48 eV (56%) in RPBE. Of 5 differences over 0.3 eV between those cases, r²SCAN+rVV10 had the right sign in 3, and was off by 0.45 eV (55%) on average. One reference was measured in supercritical CO₂, and one is our slope through two measured rates. No barrier of a metal precursor, or on a nitride, was checked. As a rough test of energies, one molecule's ligand exchanges in r²SCAN+rVV10 released this share of a whole cycle's measured heat, which includes the film's condensation: 72% for Al₂O₃. These checks, and any counts of repeated searches, are from calculations in our DFT code, another code. On our DFT code's structures for 81 cases, VASP's barriers and energies differed from that code's by a mean 0.016 eV in r²SCAN+rVV10 (1.4% of their mean size), by 0.009 eV or less in HSE06-D3(BJ) and RPBE (under 1%), and by 0.031 eV in rev-vdW-DF2 (3%). In the 38 quickest of 64 cases that were repeated whole, r²SCAN+rVV10's values differed by a median 0.013 eV (1%). But three of those searches ended with another path or site, and had values up to fourfold, or 1.5 eV, apart. RPBE has no dispersion term, so can put a state that dispersion binds, as it does a large adsorbed molecule, far too high. The methods' agreement is therefore also counted without it. A value “on a cluster” is a hybrid's on the slab, corrected to the named method on a cluster that is cut from it, and so isn't independent of that hybrid's."}, {"for": ["2"], "about": "Plane-wave PAW DFT on slabs in VASP 6.6.1, with no zero-point terms. A learned potential proposed the structures, r²SCAN+rVV10 converged them, and any other method is a single point on those. This sort of step missed our check against measurements. Against 4 measured apparent activation energies, of silanes with silica's OH and of water with Al–CH₃, with zero-point terms added, r²SCAN+rVV10 was off by 0.27 eV on average (31% of their mean size), and too low in 2. On the same structures the error was 0.26 eV (30%) in HSE06-D3(BJ), 0.28 eV (33%) in rev-vdW-DF2, 0.48 eV (56%) in RPBE. Of 5 differences over 0.3 eV between those cases, r²SCAN+rVV10 had the right sign in 3, and was off by 0.45 eV (55%) on average. One reference was measured in supercritical CO₂, and one is our slope through two measured rates. No barrier of a metal precursor, or on a nitride, was checked. As a rough test of energies, one molecule's ligand exchanges in r²SCAN+rVV10 released this share of a whole cycle's measured heat, which includes the film's condensation: 72% for Al₂O₃. These checks, and any counts of repeated searches, are from calculations in our DFT code, another code. On our DFT code's structures for 81 cases, VASP's barriers and energies differed from that code's by a mean 0.016 eV in r²SCAN+rVV10 (1.4% of their mean size), by 0.009 eV or less in HSE06-D3(BJ) and RPBE (under 1%), and by 0.031 eV in rev-vdW-DF2 (3%). In the 38 quickest of 64 cases that were repeated whole, r²SCAN+rVV10's values differed by a median 0.013 eV (1%). But three of those searches ended with another path or site, and had values up to fourfold, or 1.5 eV, apart. RPBE has no dispersion term, so can put a state that dispersion binds, as it does a large adsorbed molecule, far too high. The methods' agreement is therefore also counted without it."}], "members": [{"member": "1", "r²SCAN+rVV10": 0.29, "HSE06-D3(BJ)": 0.39, "rev-vdW-DF2": 0.34, "RPBE": 0.67, "ωB97M-V on a cluster": 0.39}, {"member": "2", "r²SCAN+rVV10": 0.17, "HSE06-D3(BJ)": 0.15, "rev-vdW-DF2": 0.13, "RPBE": 0.19}], "agreement": {"margin": 0.03, "all methods but RPBE and ωB97M-V on a cluster": {"on_each_member's_sign": {"agree": 2, "disagree": 0}, "on_each_pair's_order": {"agree": 1, "disagree": 0}}, "all methods": {"on_each_member's_sign": {"agree": 2, "disagree": 0}, "on_each_pair's_order": {"agree": 1, "disagree": 0}}, "HSE06-D3(BJ) against r²SCAN+rVV10": {"on_each_member's_sign": {"agree": 2, "disagree": 0}, "on_each_pair's_order": {"agree": 1, "disagree": 0}, "mean_difference": 0.04, "mean_absolute_difference_as_percent_of_the_mean_size": 26.1, "mean_absolute_difference_in_changes_between_members_as_percent_of_their_mean_size": 100.0}, "rev-vdW-DF2 against r²SCAN+rVV10": {"on_each_member's_sign": {"agree": 2, "disagree": 0}, "on_each_pair's_order": {"agree": 1, "disagree": 0}, "mean_difference": 0.005, "mean_absolute_difference_as_percent_of_the_mean_size": 19.6, "mean_absolute_difference_in_changes_between_members_as_percent_of_their_mean_size": 75.0}, "RPBE against r²SCAN+rVV10": {"on_each_member's_sign": {"agree": 2, "disagree": 0}, "on_each_pair's_order": {"agree": 1, "disagree": 0}, "mean_difference": 0.2, "mean_absolute_difference_as_percent_of_the_mean_size": 87.0, "mean_absolute_difference_in_changes_between_members_as_percent_of_their_mean_size": 300.0}}}, {"quantity": "the largest rise on the whole way from the reactants to the products, any desorption included, in eV", "methods_and_checks": [{"for": ["1"], "about": "Plane-wave PAW DFT on slabs in VASP 6.6.1, with no zero-point terms. A learned potential proposed the structures, r²SCAN+rVV10 converged them, and any other method is a single point on those. This sort of step missed our check against measurements. Against 4 measured apparent activation energies, of silanes with silica's OH and of water with Al–CH₃, with zero-point terms added, r²SCAN+rVV10 was off by 0.27 eV on average (31% of their mean size), and too low in 2. On the same structures the error was 0.26 eV (30%) in HSE06-D3(BJ), 0.28 eV (33%) in rev-vdW-DF2, 0.48 eV (56%) in RPBE. Of 5 differences over 0.3 eV between those cases, r²SCAN+rVV10 had the right sign in 3, and was off by 0.45 eV (55%) on average. One reference was measured in supercritical CO₂, and one is our slope through two measured rates. No barrier of a metal precursor, or on a nitride, was checked. As a rough test of energies, one molecule's ligand exchanges in r²SCAN+rVV10 released this share of a whole cycle's measured heat, which includes the film's condensation: 72% for Al₂O₃. These checks, and any counts of repeated searches, are from calculations in our DFT code, another code. On our DFT code's structures for 81 cases, VASP's barriers and energies differed from that code's by a mean 0.016 eV in r²SCAN+rVV10 (1.4% of their mean size), by 0.009 eV or less in HSE06-D3(BJ) and RPBE (under 1%), and by 0.031 eV in rev-vdW-DF2 (3%). In the 38 quickest of 64 cases that were repeated whole, r²SCAN+rVV10's values differed by a median 0.013 eV (1%). But three of those searches ended with another path or site, and had values up to fourfold, or 1.5 eV, apart. RPBE has no dispersion term, so can put a state that dispersion binds, as it does a large adsorbed molecule, far too high. The methods' agreement is therefore also counted without it. A value “on a cluster” is a hybrid's on the slab, corrected to the named method on a cluster that is cut from it, and so isn't independent of that hybrid's."}, {"for": ["2"], "about": "Plane-wave PAW DFT on slabs in VASP 6.6.1, with no zero-point terms. A learned potential proposed the structures, r²SCAN+rVV10 converged them, and any other method is a single point on those. This sort of step missed our check against measurements. Against 4 measured apparent activation energies, of silanes with silica's OH and of water with Al–CH₃, with zero-point terms added, r²SCAN+rVV10 was off by 0.27 eV on average (31% of their mean size), and too low in 2. On the same structures the error was 0.26 eV (30%) in HSE06-D3(BJ), 0.28 eV (33%) in rev-vdW-DF2, 0.48 eV (56%) in RPBE. Of 5 differences over 0.3 eV between those cases, r²SCAN+rVV10 had the right sign in 3, and was off by 0.45 eV (55%) on average. One reference was measured in supercritical CO₂, and one is our slope through two measured rates. No barrier of a metal precursor, or on a nitride, was checked. As a rough test of energies, one molecule's ligand exchanges in r²SCAN+rVV10 released this share of a whole cycle's measured heat, which includes the film's condensation: 72% for Al₂O₃. These checks, and any counts of repeated searches, are from calculations in our DFT code, another code. On our DFT code's structures for 81 cases, VASP's barriers and energies differed from that code's by a mean 0.016 eV in r²SCAN+rVV10 (1.4% of their mean size), by 0.009 eV or less in HSE06-D3(BJ) and RPBE (under 1%), and by 0.031 eV in rev-vdW-DF2 (3%). In the 38 quickest of 64 cases that were repeated whole, r²SCAN+rVV10's values differed by a median 0.013 eV (1%). But three of those searches ended with another path or site, and had values up to fourfold, or 1.5 eV, apart. RPBE has no dispersion term, so can put a state that dispersion binds, as it does a large adsorbed molecule, far too high. The methods' agreement is therefore also counted without it."}], "members": [{"member": "1", "r²SCAN+rVV10": 0.95, "HSE06-D3(BJ)": 0.89, "rev-vdW-DF2": 0.86, "RPBE": 0.67, "ωB97M-V on a cluster": 0.87}, {"member": "2", "r²SCAN+rVV10": 1.1, "HSE06-D3(BJ)": 1.0, "rev-vdW-DF2": 0.99, "RPBE": 0.19}], "agreement": {"margin": 0.03, "all methods but RPBE and ωB97M-V on a cluster": {"on_each_member's_sign": {"agree": 2, "disagree": 0}, "on_each_pair's_order": {"agree": 1, "disagree": 0}}, "all methods": {"on_each_member's_sign": {"agree": 2, "disagree": 0}, "on_each_pair's_order": {"agree": 0, "disagree": 1}}, "HSE06-D3(BJ) against r²SCAN+rVV10": {"on_each_member's_sign": {"agree": 2, "disagree": 0}, "on_each_pair's_order": {"agree": 1, "disagree": 0}, "mean_difference": -0.08, "mean_absolute_difference_as_percent_of_the_mean_size": 7.8, "mean_absolute_difference_in_changes_between_members_as_percent_of_their_mean_size": 26.7}, "rev-vdW-DF2 against r²SCAN+rVV10": {"on_each_member's_sign": {"agree": 2, "disagree": 0}, "on_each_pair's_order": {"agree": 1, "disagree": 0}, "mean_difference": -0.1, "mean_absolute_difference_as_percent_of_the_mean_size": 9.8, "mean_absolute_difference_in_changes_between_members_as_percent_of_their_mean_size": 13.3}, "RPBE against r²SCAN+rVV10": {"on_each_member's_sign": {"agree": 2, "disagree": 0}, "on_each_pair's_order": {"agree": 0, "disagree": 1}, "mean_difference": -0.595, "mean_absolute_difference_as_percent_of_the_mean_size": 58.0, "mean_absolute_difference_in_changes_between_members_as_percent_of_their_mean_size": 420.0}}}, {"quantity": "the saddle's energy from the gas, in eV", "methods_and_checks": [{"for": ["1"], "about": "Plane-wave PAW DFT on slabs in VASP 6.6.1, with no zero-point terms. A learned potential proposed the structures, r²SCAN+rVV10 converged them, and any other method is a single point on those. This sort of step missed our check against measurements. Against 4 measured apparent activation energies, of silanes with silica's OH and of water with Al–CH₃, with zero-point terms added, r²SCAN+rVV10 was off by 0.27 eV on average (31% of their mean size), and too low in 2. On the same structures the error was 0.26 eV (30%) in HSE06-D3(BJ), 0.28 eV (33%) in rev-vdW-DF2, 0.48 eV (56%) in RPBE. Of 5 differences over 0.3 eV between those cases, r²SCAN+rVV10 had the right sign in 3, and was off by 0.45 eV (55%) on average. One reference was measured in supercritical CO₂, and one is our slope through two measured rates. No barrier of a metal precursor, or on a nitride, was checked. As a rough test of energies, one molecule's ligand exchanges in r²SCAN+rVV10 released this share of a whole cycle's measured heat, which includes the film's condensation: 72% for Al₂O₃. These checks, and any counts of repeated searches, are from calculations in our DFT code, another code. On our DFT code's structures for 81 cases, VASP's barriers and energies differed from that code's by a mean 0.016 eV in r²SCAN+rVV10 (1.4% of their mean size), by 0.009 eV or less in HSE06-D3(BJ) and RPBE (under 1%), and by 0.031 eV in rev-vdW-DF2 (3%). In the 38 quickest of 64 cases that were repeated whole, r²SCAN+rVV10's values differed by a median 0.013 eV (1%). But three of those searches ended with another path or site, and had values up to fourfold, or 1.5 eV, apart. RPBE has no dispersion term, so can put a state that dispersion binds, as it does a large adsorbed molecule, far too high. The methods' agreement is therefore also counted without it. A value “on a cluster” is a hybrid's on the slab, corrected to the named method on a cluster that is cut from it, and so isn't independent of that hybrid's."}, {"for": ["2"], "about": "Plane-wave PAW DFT on slabs in VASP 6.6.1, with no zero-point terms. A learned potential proposed the structures, r²SCAN+rVV10 converged them, and any other method is a single point on those. This sort of step missed our check against measurements. Against 4 measured apparent activation energies, of silanes with silica's OH and of water with Al–CH₃, with zero-point terms added, r²SCAN+rVV10 was off by 0.27 eV on average (31% of their mean size), and too low in 2. On the same structures the error was 0.26 eV (30%) in HSE06-D3(BJ), 0.28 eV (33%) in rev-vdW-DF2, 0.48 eV (56%) in RPBE. Of 5 differences over 0.3 eV between those cases, r²SCAN+rVV10 had the right sign in 3, and was off by 0.45 eV (55%) on average. One reference was measured in supercritical CO₂, and one is our slope through two measured rates. No barrier of a metal precursor, or on a nitride, was checked. As a rough test of energies, one molecule's ligand exchanges in r²SCAN+rVV10 released this share of a whole cycle's measured heat, which includes the film's condensation: 72% for Al₂O₃. These checks, and any counts of repeated searches, are from calculations in our DFT code, another code. On our DFT code's structures for 81 cases, VASP's barriers and energies differed from that code's by a mean 0.016 eV in r²SCAN+rVV10 (1.4% of their mean size), by 0.009 eV or less in HSE06-D3(BJ) and RPBE (under 1%), and by 0.031 eV in rev-vdW-DF2 (3%). In the 38 quickest of 64 cases that were repeated whole, r²SCAN+rVV10's values differed by a median 0.013 eV (1%). But three of those searches ended with another path or site, and had values up to fourfold, or 1.5 eV, apart. RPBE has no dispersion term, so can put a state that dispersion binds, as it does a large adsorbed molecule, far too high. The methods' agreement is therefore also counted without it."}], "members": [{"member": "1", "r²SCAN+rVV10": -0.57, "HSE06-D3(BJ)": -0.45, "rev-vdW-DF2": -0.47, "RPBE": 0.24, "ωB97M-V on a cluster": -0.42}, {"member": "2", "r²SCAN+rVV10": -0.58, "HSE06-D3(BJ)": -0.45, "rev-vdW-DF2": -0.5, "RPBE": 0.11}], "agreement": {"margin": 0.03, "all methods but RPBE and ωB97M-V on a cluster": {"on_each_member's_sign": {"agree": 2, "disagree": 0}, "on_each_pair's_order": {"agree": 0, "disagree": 0, "too_close_to_tell": 1}}, "all methods": {"on_each_member's_sign": {"agree": 0, "disagree": 2}, "on_each_pair's_order": {"agree": 0, "disagree": 0, "too_close_to_tell": 1}}, "HSE06-D3(BJ) against r²SCAN+rVV10": {"on_each_member's_sign": {"agree": 2, "disagree": 0}, "on_each_pair's_order": {"agree": 0, "disagree": 0, "too_close_to_tell": 1}, "mean_difference": 0.125, "mean_absolute_difference_as_percent_of_the_mean_size": 21.7, "mean_absolute_difference_in_changes_between_members_as_percent_of_their_mean_size": null}, "rev-vdW-DF2 against r²SCAN+rVV10": {"on_each_member's_sign": {"agree": 2, "disagree": 0}, "on_each_pair's_order": {"agree": 0, "disagree": 0, "too_close_to_tell": 1}, "mean_difference": 0.09, "mean_absolute_difference_as_percent_of_the_mean_size": 15.7, "mean_absolute_difference_in_changes_between_members_as_percent_of_their_mean_size": null}, "RPBE against r²SCAN+rVV10": {"on_each_member's_sign": {"agree": 0, "disagree": 2}, "on_each_pair's_order": {"agree": 0, "disagree": 0, "too_close_to_tell": 1}, "mean_difference": 0.75, "mean_absolute_difference_as_percent_of_the_mean_size": 130.4, "mean_absolute_difference_in_changes_between_members_as_percent_of_their_mean_size": null}}}, {"quantity": "the adsorption energy, in eV", "methods_and_checks": [{"for": ["1"], "about": "Plane-wave PAW DFT on slabs in VASP 6.6.1, with no zero-point terms. A learned potential proposed the structures, r²SCAN+rVV10 converged them, and any other method is a single point on those. This sort of step missed our check against measurements. Against 4 measured apparent activation energies, of silanes with silica's OH and of water with Al–CH₃, with zero-point terms added, r²SCAN+rVV10 was off by 0.27 eV on average (31% of their mean size), and too low in 2. On the same structures the error was 0.26 eV (30%) in HSE06-D3(BJ), 0.28 eV (33%) in rev-vdW-DF2, 0.48 eV (56%) in RPBE. Of 5 differences over 0.3 eV between those cases, r²SCAN+rVV10 had the right sign in 3, and was off by 0.45 eV (55%) on average. One reference was measured in supercritical CO₂, and one is our slope through two measured rates. No barrier of a metal precursor, or on a nitride, was checked. As a rough test of energies, one molecule's ligand exchanges in r²SCAN+rVV10 released this share of a whole cycle's measured heat, which includes the film's condensation: 72% for Al₂O₃. These checks, and any counts of repeated searches, are from calculations in our DFT code, another code. On our DFT code's structures for 81 cases, VASP's barriers and energies differed from that code's by a mean 0.016 eV in r²SCAN+rVV10 (1.4% of their mean size), by 0.009 eV or less in HSE06-D3(BJ) and RPBE (under 1%), and by 0.031 eV in rev-vdW-DF2 (3%). In the 38 quickest of 64 cases that were repeated whole, r²SCAN+rVV10's values differed by a median 0.013 eV (1%). But three of those searches ended with another path or site, and had values up to fourfold, or 1.5 eV, apart. RPBE has no dispersion term, so can put a state that dispersion binds, as it does a large adsorbed molecule, far too high. The methods' agreement is therefore also counted without it. A value “on a cluster” is a hybrid's on the slab, corrected to the named method on a cluster that is cut from it, and so isn't independent of that hybrid's."}, {"for": ["2"], "about": "Plane-wave PAW DFT on slabs in VASP 6.6.1, with no zero-point terms. A learned potential proposed the structures, r²SCAN+rVV10 converged them, and any other method is a single point on those. This sort of step missed our check against measurements. Against 4 measured apparent activation energies, of silanes with silica's OH and of water with Al–CH₃, with zero-point terms added, r²SCAN+rVV10 was off by 0.27 eV on average (31% of their mean size), and too low in 2. On the same structures the error was 0.26 eV (30%) in HSE06-D3(BJ), 0.28 eV (33%) in rev-vdW-DF2, 0.48 eV (56%) in RPBE. Of 5 differences over 0.3 eV between those cases, r²SCAN+rVV10 had the right sign in 3, and was off by 0.45 eV (55%) on average. One reference was measured in supercritical CO₂, and one is our slope through two measured rates. No barrier of a metal precursor, or on a nitride, was checked. As a rough test of energies, one molecule's ligand exchanges in r²SCAN+rVV10 released this share of a whole cycle's measured heat, which includes the film's condensation: 72% for Al₂O₃. These checks, and any counts of repeated searches, are from calculations in our DFT code, another code. On our DFT code's structures for 81 cases, VASP's barriers and energies differed from that code's by a mean 0.016 eV in r²SCAN+rVV10 (1.4% of their mean size), by 0.009 eV or less in HSE06-D3(BJ) and RPBE (under 1%), and by 0.031 eV in rev-vdW-DF2 (3%). In the 38 quickest of 64 cases that were repeated whole, r²SCAN+rVV10's values differed by a median 0.013 eV (1%). But three of those searches ended with another path or site, and had values up to fourfold, or 1.5 eV, apart. RPBE has no dispersion term, so can put a state that dispersion binds, as it does a large adsorbed molecule, far too high. The methods' agreement is therefore also counted without it."}], "members": [{"member": "1", "r²SCAN+rVV10": -0.86, "HSE06-D3(BJ)": -0.84, "rev-vdW-DF2": -0.81, "RPBE": -0.43, "ωB97M-V on a cluster": -0.81}, {"member": "2", "r²SCAN+rVV10": -0.75, "HSE06-D3(BJ)": -0.6, "rev-vdW-DF2": -0.63, "RPBE": -0.08}], "agreement": {"margin": 0.03, "all methods but RPBE and ωB97M-V on a cluster": {"on_each_member's_sign": {"agree": 2, "disagree": 0}, "on_each_pair's_order": {"agree": 1, "disagree": 0}}, "all methods": {"on_each_member's_sign": {"agree": 2, "disagree": 0}, "on_each_pair's_order": {"agree": 1, "disagree": 0}}, "HSE06-D3(BJ) against r²SCAN+rVV10": {"on_each_member's_sign": {"agree": 2, "disagree": 0}, "on_each_pair's_order": {"agree": 1, "disagree": 0}, "mean_difference": 0.085, "mean_absolute_difference_as_percent_of_the_mean_size": 10.6, "mean_absolute_difference_in_changes_between_members_as_percent_of_their_mean_size": 118.2}, "rev-vdW-DF2 against r²SCAN+rVV10": {"on_each_member's_sign": {"agree": 2, "disagree": 0}, "on_each_pair's_order": {"agree": 1, "disagree": 0}, "mean_difference": 0.085, "mean_absolute_difference_as_percent_of_the_mean_size": 10.6, "mean_absolute_difference_in_changes_between_members_as_percent_of_their_mean_size": 63.6}, "RPBE against r²SCAN+rVV10": {"on_each_member's_sign": {"agree": 2, "disagree": 0}, "on_each_pair's_order": {"agree": 1, "disagree": 0}, "mean_difference": 0.55, "mean_absolute_difference_as_percent_of_the_mean_size": 68.3, "mean_absolute_difference_in_changes_between_members_as_percent_of_their_mean_size": 218.2}}}, {"quantity": "the reaction energy, in eV", "methods_and_checks": [{"for": ["1"], "about": "Plane-wave PAW DFT on slabs in VASP 6.6.1, with no zero-point terms. A learned potential proposed the structures, r²SCAN+rVV10 converged them, and any other method is a single point on those. This sort of step missed our check against measurements. Against 4 measured apparent activation energies, of silanes with silica's OH and of water with Al–CH₃, with zero-point terms added, r²SCAN+rVV10 was off by 0.27 eV on average (31% of their mean size), and too low in 2. On the same structures the error was 0.26 eV (30%) in HSE06-D3(BJ), 0.28 eV (33%) in rev-vdW-DF2, 0.48 eV (56%) in RPBE. Of 5 differences over 0.3 eV between those cases, r²SCAN+rVV10 had the right sign in 3, and was off by 0.45 eV (55%) on average. One reference was measured in supercritical CO₂, and one is our slope through two measured rates. No barrier of a metal precursor, or on a nitride, was checked. As a rough test of energies, one molecule's ligand exchanges in r²SCAN+rVV10 released this share of a whole cycle's measured heat, which includes the film's condensation: 72% for Al₂O₃. These checks, and any counts of repeated searches, are from calculations in our DFT code, another code. On our DFT code's structures for 81 cases, VASP's barriers and energies differed from that code's by a mean 0.016 eV in r²SCAN+rVV10 (1.4% of their mean size), by 0.009 eV or less in HSE06-D3(BJ) and RPBE (under 1%), and by 0.031 eV in rev-vdW-DF2 (3%). In the 38 quickest of 64 cases that were repeated whole, r²SCAN+rVV10's values differed by a median 0.013 eV (1%). But three of those searches ended with another path or site, and had values up to fourfold, or 1.5 eV, apart. RPBE has no dispersion term, so can put a state that dispersion binds, as it does a large adsorbed molecule, far too high. The methods' agreement is therefore also counted without it. A value “on a cluster” is a hybrid's on the slab, corrected to the named method on a cluster that is cut from it, and so isn't independent of that hybrid's."}, {"for": ["2"], "about": "Plane-wave PAW DFT on slabs in VASP 6.6.1, with no zero-point terms. A learned potential proposed the structures, r²SCAN+rVV10 converged them, and any other method is a single point on those. This sort of step missed our check against measurements. Against 4 measured apparent activation energies, of silanes with silica's OH and of water with Al–CH₃, with zero-point terms added, r²SCAN+rVV10 was off by 0.27 eV on average (31% of their mean size), and too low in 2. On the same structures the error was 0.26 eV (30%) in HSE06-D3(BJ), 0.28 eV (33%) in rev-vdW-DF2, 0.48 eV (56%) in RPBE. Of 5 differences over 0.3 eV between those cases, r²SCAN+rVV10 had the right sign in 3, and was off by 0.45 eV (55%) on average. One reference was measured in supercritical CO₂, and one is our slope through two measured rates. No barrier of a metal precursor, or on a nitride, was checked. As a rough test of energies, one molecule's ligand exchanges in r²SCAN+rVV10 released this share of a whole cycle's measured heat, which includes the film's condensation: 72% for Al₂O₃. These checks, and any counts of repeated searches, are from calculations in our DFT code, another code. On our DFT code's structures for 81 cases, VASP's barriers and energies differed from that code's by a mean 0.016 eV in r²SCAN+rVV10 (1.4% of their mean size), by 0.009 eV or less in HSE06-D3(BJ) and RPBE (under 1%), and by 0.031 eV in rev-vdW-DF2 (3%). In the 38 quickest of 64 cases that were repeated whole, r²SCAN+rVV10's values differed by a median 0.013 eV (1%). But three of those searches ended with another path or site, and had values up to fourfold, or 1.5 eV, apart. RPBE has no dispersion term, so can put a state that dispersion binds, as it does a large adsorbed molecule, far too high. The methods' agreement is therefore also counted without it."}], "members": [{"member": "1", "r²SCAN+rVV10": -0.64, "HSE06-D3(BJ)": -0.66, "rev-vdW-DF2": -0.6, "RPBE": -1.1, "ωB97M-V on a cluster": -0.76}, {"member": "2", "r²SCAN+rVV10": -0.55, "HSE06-D3(BJ)": -0.49, "rev-vdW-DF2": -0.52, "RPBE": -0.73}], "agreement": {"margin": 0.03, "all methods but RPBE and ωB97M-V on a cluster": {"on_each_member's_sign": {"agree": 2, "disagree": 0}, "on_each_pair's_order": {"agree": 1, "disagree": 0}}, "all methods": {"on_each_member's_sign": {"agree": 2, "disagree": 0}, "on_each_pair's_order": {"agree": 1, "disagree": 0}}, "HSE06-D3(BJ) against r²SCAN+rVV10": {"on_each_member's_sign": {"agree": 2, "disagree": 0}, "on_each_pair's_order": {"agree": 1, "disagree": 0}, "mean_difference": 0.02, "mean_absolute_difference_as_percent_of_the_mean_size": 6.7, "mean_absolute_difference_in_changes_between_members_as_percent_of_their_mean_size": 88.9}, "rev-vdW-DF2 against r²SCAN+rVV10": {"on_each_member's_sign": {"agree": 2, "disagree": 0}, "on_each_pair's_order": {"agree": 1, "disagree": 0}, "mean_difference": 0.035, "mean_absolute_difference_as_percent_of_the_mean_size": 5.9, "mean_absolute_difference_in_changes_between_members_as_percent_of_their_mean_size": 11.1}, "RPBE against r²SCAN+rVV10": {"on_each_member's_sign": {"agree": 2, "disagree": 0}, "on_each_pair's_order": {"agree": 1, "disagree": 0}, "mean_difference": -0.32, "mean_absolute_difference_as_percent_of_the_mean_size": 53.8, "mean_absolute_difference_in_changes_between_members_as_percent_of_their_mean_size": 311.1}}}]}